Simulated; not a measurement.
{"formula": "Y6IrTe2", "space_group": "P-62m", "property": "Bader charges", "method": {"name": "r²SCAN+rVV10, with Bader's analysis of the density", "program": "our DFT code", "known_error": "In our tests on over 100 crystals, our DFT code's and VASP's mean charges of an element differed by 0.01 e in the median, and by about 0.3 e at most, in perchlorates, where our DFT code's match a calculation with all the electrons."}, "notes": ["Sites are numbered by element in the order of the structure's list, and are given only where an element's atoms differ by 0.05 e or more.", "A Bader charge is not an oxidation state: in a salt it's usually smaller, and in an alloy it also counts how the atoms share the space.", "Our own script averages the atoms' charges, and gives any maximum of the density on a bond between two like atoms of a non-metal or metalloid to those atoms.", "Electrons between the atoms, as in an electride, count as an atom's unless the density has a maximum there.", "The values leave out spin–orbit coupling."], "caution": "The crystal's structure or ground state is in some doubt; see the notes after the results.", "values": {"mean_charges_e": {"Y": 1.17, "Ir": -3.28, "Te": -1.86}, "charges_of_unlike_sites_e": {"Y1": 1.07, "Y2": 1.26}, "mean_basin_volumes_Å3": {"Y": 20.4, "Ir": 38.7, "Te": 39.6}}, "structure": {"cell": {"a": 8.301, "c": 4.023}, "sites": [["Y", "3f", 0.3958, 0, 0], ["Y", "3g", 0.7594, 0, 0.5], ["Ir", "1a", 0, 0, 0], ["Te", "2d", "1/3", "2/3", 0.5]], "relaxed_in": "r²SCAN+rVV10", "starting_structure": "a calculated one from the Alexandria database"}, "ground_state": {"method": "r²SCAN+rVV10", "program": "our DFT code", "energy_above_hull_meV_per_atom": 22, "magnetic_order": "ferromagnetic", "kind_of_order_is_decided_in_this_method": false}, "notes_on_the_results": {"notes": ["The remaining notes are on the crystal's structure and ground state.", "Another structure of this formula, one built by analogy with a form of Y₆RhTe₂, in space group Pnma, lies 19 meV per atom below the crystal.", "The magnetic order is undecided, since the lowest states are too close to rank with confidence. DFT often gives a metal weak moments that the real one lacks, so this one's may not be real."]}, "run_times": {"this_property": ["Our DFT code, r²SCAN+rVV10 single point with Bader charges (9 atoms, 432 k-points, spin-polarised): 40 s on 16 vCPUs (AMD EPYC)."]}}